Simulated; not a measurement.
{"material": "amorphous Si₆₈Ge₂₂Al₁₀ oxide", "family": "silicate glasses and oxynitrides", "design": {"base": "Si", "second": "Ge", "second_percent": 22, "third": "Al", "third_percent": 10, "fourth": null, "fourth_percent": 0, "nitrogen": 0}, "nominal_atomic_percent": {"Al": 3.39, "Ge": 7.46, "O": 66.1, "Si": 23.05}, "method": "One cell of this glass, which learned potentials quenched from the melt and DFT then relaxed. One cell's values scatter about the glass's. Springs kept the hot anions from pairing. So fast a quench leaves more disorder than a real glass has, and the composition may really crystallise or unmix. VASP then calculated the cells in r²SCAN+rVV10 at one k-point, without spin. A cell counts as relaxed if no force is over 0.15 eV/Å. A learned potential proposes how the ions follow a strain or a field, and directions in which it slides are pinned. That can leave one cell's modulus a fifth too high. The moduli are Voigt's averages, an upper bound. Neighbours are counted within 1.32 times the cation's usual distance to its three nearest anions, and their means are over the cations. The mean bond length averages each kind of bond's median. The formation energy is from the elements' crystals and molecules, whose runs had their own cutoff and k-meshes, with no correction. The electrons' responses are plain r²SCAN's. The spectrum is of independent electrons on a finer mesh, with the empty bands raised by HSE06's shift. Tauc's line is fitted where α is 30,000 to 200,000 per cm, and no gap is given where it ends well below the cells' lowest transitions. The index is at 633 nm, from ε∞ in a finite field, with that spectrum's dispersion.", "check_against_measurements": {"summary": "Against measurements on dense films and bulk glasses of oxides and oxynitrides, this method's mean error, and its root-mean-square error in a change, were: density 1% low and 5% (45 cases); Young's modulus 18% low and 21% (29 cases); index 1% high and 3% (34 cases); dielectric constant κ 3% low and 37% (76 cases); Tauc gap 13% low and 23% (31 cases, and 1 with no value). Over amorphous materials of all sorts, they were 1% high and 2% for 50 bond lengths, and 1% high and 13% for 53 coordination numbers. No formation energy or thermal conductivity was compared.", "properties": {"density": {"bar": "met", "least_change_taken_as_resolved": "12%"}, "Young's modulus": {"bar": "missed, with an error in a change of 21% (23% among films), against a bar of 11% and 64% for predicting no change", "least_change_taken_as_resolved": "26%"}, "refractive index": {"bar": "missed, with an error in a change of 4.1% among films, against a bar of 3.5% and 19% for predicting no change", "least_change_taken_as_resolved": "7%"}, "dielectric constant κ": {"bar": "missed, with an error in a change of 37% (45% among films), against a bar of 15% and 90% for predicting no change", "least_change_taken_as_resolved": "57%"}, "Tauc gap": {"bar": "missed, with an error in a change of 23%, against a bar of 9% and 39% for predicting no change", "least_change_taken_as_resolved": "26%"}, "mean bond length": {"bar": "missed, with an error in a change of 2.7% among films, against a bar of 2% and 22% for predicting no change", "least_change_taken_as_resolved": "4%"}, "mean coordination number": {"bar": "missed, with an error in a change of 13% (15% among films), against a bar of 10% and 69% for predicting no change", "least_change_taken_as_resolved": "17%"}}}, "atoms_in_the_cell": {"Al": 2, "Ge": 8, "O": 65, "Si": 23}, "density_g_per_cm3": 2.619, "youngs_modulus_gpa": 57.336, "mean_coordination": 3.97, "mean_bond_length_angstrom": 1.657, "formation_energy_ev_per_atom": -2.667, "bulk_modulus_gpa": 32.048, "shear_modulus_gpa": 23.854, "failures": [], "structure_from_the_learned_potential": {"cubic_cell_side_angstrom": 11.434, "positions_angstrom": {"Al": [[7.024, 11.254, 6.635], [4.063, 3.809, 7.969]], "Ge": [[4.869, 0.677, 8.773], [2.123, 1.584, 2.954], [10.522, 2.808, 5.7], [2.52, 10.481, 9.941], [6.973, 5.661, 0.998], [3.785, 7.653, 11.301], [7.465, 0.565, 3.588], [11.369, 1.458, 8.268]], "O": [[8.518, 10.965, 2.646], [10.229, 9.969, 0.857], [0.791, 5.545, 10.124], [10.104, 3.428, 2.273], [0.612, 0.15, 7.333], [7.55, 7.554, 9.341], [6.25, 7.152, 3.378], [7.687, 9.816, 7.236], [6.039, 9.398, 10.464], [3.715, 10.799, 8.692], [2.834, 6.204, 11.373], [5.063, 7.124, 10.218], [7.282, 4.657, 11.053], [1.133, 9.122, 1.854], [3.663, 6.589, 3.43], [9.082, 3.02, 10.207], [5.741, 0.704, 7.311], [11.169, 7.526, 0.374], [11.339, 2.789, 0.066], [2.327, 1.928, 4.63], [0.628, 3.533, 5.927], [9.327, 3.825, 4.862], [2.397, 0.699, 10.66], [6.001, 0.571, 10.085], [1.064, 8.963, 6.862], [9.118, 7.491, 7.344], [10.128, 2.225, 7.3], [10.563, 0.936, 9.727], [9.756, 5.496, 11.0], [7.905, 5.332, 2.445], [2.575, 4.605, 4.606], [3.502, 10.242, 2.783], [7.165, 7.339, 0.455], [3.097, 3.151, 6.743], [3.698, 1.349, 2.212], [8.709, 6.835, 4.422], [5.243, 11.041, 0.932], [7.91, 2.199, 3.117], [7.807, 10.773, 0.146], [1.293, 2.391, 8.846], [1.33, 2.95, 2.278], [1.004, 9.932, 9.313], [1.614, 9.382, 4.388], [3.0, 9.19, 10.979], [5.315, 5.517, 1.562], [7.766, 0.441, 5.264], [0.335, 5.126, 1.236], [8.523, 5.19, 8.711], [3.231, 4.993, 8.938], [10.372, 1.707, 4.296], [3.952, 2.224, 9.095], [11.293, 7.436, 4.983], [9.42, 9.161, 5.328], [10.188, 8.296, 2.805], [5.653, 4.073, 7.324], [1.225, 0.097, 2.794], [2.485, 3.512, 10.879], [10.211, 9.797, 7.84], [4.486, 7.995, 1.433], [6.78, 5.043, 4.911], [5.771, 0.155, 3.409], [2.318, 7.097, 5.601], [9.531, 1.094, 0.703], [6.777, 6.421, 7.104], [4.523, 5.899, 5.879]], "Si": [[1.203, 8.221, 5.434], [0.368, 10.04, 7.815], [9.353, 2.804, 3.545], [3.271, 6.026, 4.887], [8.681, 4.587, 10.212], [4.919, 6.828, 2.475], [10.092, 1.956, 10.898], [2.452, 2.181, 9.956], [9.885, 7.931, 4.353], [7.998, 6.616, 8.114], [0.079, 3.556, 1.492], [1.889, 10.051, 2.951], [11.258, 5.968, 11.377], [4.557, 11.404, 2.342], [11.036, 8.704, 1.482], [9.084, 9.065, 6.929], [7.421, 6.076, 3.831], [9.055, 11.039, 1.117], [6.494, 7.851, 10.489], [2.178, 3.301, 5.481], [5.953, 5.282, 6.309], [2.367, 5.076, 10.28], [6.275, 10.819, 11.158]]}}, "structure_relaxed_by_dft": {"cubic_cell_side_angstrom": 11.374, "positions_angstrom": {"Al": [[6.982, 11.229, 6.597], [4.077, 3.784, 7.95]], "Ge": [[4.826, 0.693, 8.716], [2.106, 1.579, 2.926], [10.428, 2.722, 5.683], [2.478, 10.455, 9.921], [6.938, 5.613, 0.974], [3.758, 7.64, 11.269], [7.436, 0.601, 3.575], [11.304, 1.466, 8.225]], "O": [[8.474, 10.916, 2.643], [10.213, 9.952, 0.856], [0.769, 5.525, 10.013], [10.053, 3.475, 2.238], [0.663, 0.168, 7.307], [7.516, 7.503, 9.285], [6.196, 7.064, 3.387], [7.616, 9.764, 7.156], [6.007, 9.357, 10.402], [3.666, 10.759, 8.658], [2.777, 6.213, 11.307], [5.03, 7.083, 10.186], [7.225, 4.62, 10.956], [1.151, 9.039, 1.841], [3.618, 6.444, 3.418], [9.046, 2.99, 10.122], [5.675, 0.72, 7.236], [11.098, 7.52, 0.302], [11.302, 2.791, 0.056], [2.32, 1.868, 4.612], [0.628, 3.312, 6.065], [9.314, 3.828, 4.839], [2.347, 0.726, 10.641], [6.0, 0.585, 9.995], [1.032, 8.913, 6.837], [9.098, 7.474, 7.293], [9.976, 2.114, 7.265], [10.532, 0.904, 9.694], [9.685, 5.465, 10.932], [7.865, 5.271, 2.426], [2.421, 4.56, 4.665], [3.494, 10.208, 2.771], [7.139, 7.301, 0.461], [3.166, 3.075, 6.71], [3.68, 1.372, 2.178], [8.663, 6.788, 4.403], [5.232, 11.017, 0.912], [7.859, 2.236, 3.077], [7.794, 10.727, 0.124], [1.268, 2.427, 8.816], [1.322, 2.97, 2.292], [0.97, 9.871, 9.291], [1.616, 9.341, 4.372], [3.005, 9.197, 10.981], [5.277, 5.454, 1.532], [7.754, 0.496, 5.255], [0.356, 5.144, 1.197], [8.493, 5.154, 8.618], [3.223, 4.982, 8.875], [10.303, 1.688, 4.225], [3.926, 2.236, 9.09], [11.256, 7.373, 4.939], [9.396, 9.127, 5.268], [10.134, 8.222, 2.757], [5.691, 4.029, 7.353], [1.203, 0.093, 2.744], [2.469, 3.538, 10.854], [10.134, 9.817, 7.779], [4.445, 7.943, 1.476], [6.765, 4.952, 4.893], [5.744, 0.18, 3.403], [2.348, 7.078, 5.607], [9.485, 1.124, 0.73], [6.743, 6.407, 7.032], [4.485, 5.751, 5.858]], "Si": [[1.208, 8.176, 5.415], [0.36, 10.008, 7.784], [9.31, 2.831, 3.499], [3.218, 5.937, 4.893], [8.63, 4.55, 10.121], [4.871, 6.738, 2.477], [10.054, 1.945, 10.844], [2.421, 2.205, 9.935], [9.847, 7.876, 4.311], [7.972, 6.591, 8.043], [0.095, 3.578, 1.472], [1.885, 9.996, 2.928], [11.189, 5.958, 11.271], [4.544, 11.371, 2.32], [10.992, 8.659, 1.448], [9.036, 9.046, 6.865], [7.388, 6.005, 3.82], [9.021, 10.999, 1.119], [6.464, 7.813, 10.433], [2.16, 3.204, 5.514], [5.946, 5.209, 6.291], [2.346, 5.077, 10.209], [6.261, 10.782, 11.081]]}}, "run_times": ["melt and quench on the learned potential PET-MAD-S 1.6 (with VASP's single points, to correct its pressure), 6 runs (98 to 103 atoms): 6,297 to 9,189 s each on 4 vCPUs (AMD EPYC).", "r²SCAN+rVV10 relaxation in VASP, 6 runs (98 to 103 atoms): 669 to 36,775 s each on 16 vCPUs (AMD EPYC, Intel Xeon).", "r²SCAN response to a field in VASP, 3 runs (98 to 100 atoms): 732 to 1,142 s each on 16 vCPUs (AMD EPYC, Intel Xeon).", "r²SCAN response to a field in VASP (again, by damped steps, as the Born charges had missed their sum rule), 2 runs (98 to 100 atoms): 2,256 to 2,468 s each on 16 vCPUs (AMD EPYC).", "r²SCAN+rVV10 force constants in VASP, 3 runs (98 to 100 atoms): 1,102 to 1,390 s each on 16 vCPUs (AMD EPYC).", "r²SCAN+rVV10 elastic constants in VASP, 5 runs (98 to 103 atoms): 1,553 to 3,654 s each on 16 vCPUs (AMD EPYC, Intel Xeon).", "HSE06 levels in VASP, 3 runs (98 to 100 atoms): 218 to 270 s each on 16 vCPUs (AMD EPYC).", "r²SCAN optical spectrum in VASP, 3 runs (98 to 100 atoms): 310 to 752 s each on 16 vCPUs (AMD EPYC)."]}